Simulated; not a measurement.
{"formula": "BaSrCa2Se4", "space_group": "P2/m", "property": "band gap", "method": {"name": "HSE06, without phonons or spin–orbit coupling, but for the values that name the coupling", "program": "dft", "known_error": "In our tests on 150 semiconductors to which it gave 1 to 4 eV, HSE06 missed the measured gap by 0.3 eV on average, and was up to about 1 eV too narrow in ionic ones."}, "notes": ["The change that spin–orbit coupling makes to the gap is from HSE06 made self-consistent with it.", "In our tests on 16 gaps under 4 eV, HSE06 with the coupling was 0.2 eV narrower than measured on average, and it can be 1 eV narrower in an ionic crystal.", "Coordinates of k are in the reciprocal axes of the conventional cell."], "values": {"band_gap_eV": 2.81, "gap_type": "indirect, but nearly direct", "valence_top_at": "Γ", "conduction_bottom_at": "zone-boundary point k = (0.5, 0.5, −0.5)", "least_direct_gap_eV": 2.83, "least_direct_gap_at": "Γ", "band_gap_with_spin_orbit_eV": 2.68, "least_direct_gap_with_spin_orbit_eV": 2.7}, "structure": {"cell": {"a": 7.554, "b": 4.358, "c": 7.575, "beta": 109.39}, "sites": [["Ba", "1a", 0, 0, 0], ["Sr", "1e", 0.5, 0.5, 0], ["Ca", "1f", 0, 0.5, 0.5], ["Ca", "1g", 0.5, 0, 0.5], ["Se", "2m", 0.2505, 0, 0.7324], ["Se", "2n", 0.264, 0.5, 0.2727]], "relaxed_in": "r²SCAN+rVV10", "starting_structure": "a calculated one from the Alexandria database"}, "ground_state": {"method": "r²SCAN+rVV10", "program": "dft", "energy_above_hull_meV_per_atom": 34, "band_gap_eV": 2.32, "magnetic_order": "none"}, "run_times": {"this_property": ["HSE06 single point with band energies (8 atoms, 48 k-points, bands at 2 k-points): 24 s on 16 vCPUs (AMD EPYC).", "r²SCAN+SOC single point with band energies (8 atoms, 32 k-points, with a search for the band edges over many further k-points): 14 s on 16 vCPUs (AMD EPYC).", "HSE06 single point (8 atoms, 16 k-points): 12 s on 16 vCPUs (AMD EPYC).", "HSE06+SOC single point (8 atoms, 16 k-points): 62 s on 16 vCPUs (AMD EPYC).", "r²SCAN single point, 2 runs (8 atoms): 10 s (48 k-points) and 16 s (168 k-points) on 4 vCPUs (AMD EPYC).", "r²SCAN single point with band energies, 2 runs (8 atoms, 48 k-points): 16 s (bands at 20 k-points) and 29 s (bands at 108 k-points) on 4 vCPUs (AMD EPYC).", "Together these used 35 vCPU-minutes."]}}